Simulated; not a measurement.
{"formula": "Zn2Sn2AsP3", "space_group": "C2", "property": "point defect", "of": {"defect": "O on P's site", "site": ["P", "2b", 0, 0.7797, 0.5]}, "method": {"name": "r²SCAN supercell at one k-point, searched from several starting structures in PBEsol, corrected for its size, and set against HSE06's band edges", "program": "VASP 6.6.1, with our DFT code for the band edges and the permittivity, and pydefect 0.10.1 for the correction"}, "notes": ["O₂ is taken as no richer than at 1000 K and 1 bar, and all else is at 0 K."], "caution": "Some of these results are doubtful; see the notes after them.", "structure": {"cell": {"a": 12.781, "b": 5.695, "c": 5.71, "beta": 116.55}, "sites": [["Zn", "4c", 0.1293, 0, 0.8695], ["Sn", "4c", 0.1256, 0.512, 0.379], ["As", "2a", 0, 0.229, 0], ["P", "2b", 0, 0.7797, 0.5], ["P", "4c", 0.2501, 0.2582, 0.7693]], "relaxed_in": "r²SCAN", "starting_structure": "a calculated one from the Open Quantum Materials Database"}, "values": {"host_band_gap_eV": 1.39, "stable_charges": [1, -1], "further_charges_may_be_stable": true, "transition_levels": [{"charges": "+1/-1", "above_valence_band_eV": 0.72, "below_conduction_band_eV": 0.68}], "formation_energy_with_fermi_level_at_valence_band_top_eV": {"+1": 1.35, "0": 2.09, "-1": 2.78, "-2": 4.57, "-3": 6.45}, "formation_energy_with_fermi_level_in_mid_gap_eV": 2.05, "growth_for_these_energies": {"favours_the_defect": "most", "chemical_potentials_from_elements_at_0_K_eV": {"O": -3.29, "P": -0.48}, "in_equilibrium_with": ["elemental Sn", "solid ZnSnP₂ from the Materials Project", "solid Zn₃P₂ from the Materials Project", "solid Zn₃(PO₄)₂ from the Materials Project"]}, "capture_of_a_carrier": {"charge_before": 0, "captures": "electron", "zero_phonon_line_eV": 0.7, "relaxation_energy_eV": 0.46, "mean_phonon_energy_meV": 18, "huang_rhys_factor": 24.8, "classical_barrier_to_nonradiative_capture_eV": 0.03, "emission_peak_if_radiative_eV": null, "emission_width_at_300_K_eV": null}}, "ground_state": {"method": "r²SCAN", "program": "our DFT code", "energy_above_hull_meV_per_atom": 3, "magnetic_order": "none"}, "notes_on_the_results": {"notes": ["Charges from +1 to −3 were calculated, in a supercell of 48 atoms whose images lie 10.7 Å apart. There, at one mean-value k-point, away from Γ, VASP relaxed 20 defect structures with PBEsol, and then, with r²SCAN, the best at each charge that the defect held. A relaxation stops, often at its first step in the second functional, once it is predicted to gain under 4 meV more in the first or 8 meV in the second, and that gain is counted. One that runs out of steps may have up to 50 meV left. The size correction (after Kumagai and Oba) uses a static permittivity of 13.2 to 13.7 by axis. Of two sites it is on the one that is lowest at a charge of +1, by 0.11 eV in PBEsol. Its other charges were started only there, and on another site its levels may differ.", "Aligned by the mean electrostatic potential, HSE06's valence-band top lies 0.24 eV below r²SCAN's, and its conduction-band bottom 0.15 eV above r²SCAN's, whose gap is 1.00 eV with the supercell's settings. These values leave out spin–orbit coupling, which narrows the ground state's gap by 0.04 eV. Unless it is said below, a deep level stays put while those edges move, so its depth changes by that edge's shift.", "The level (+1/−1) takes more than one electron at once, but there the charge 0 lies 0.02 eV higher, so near that a negative U isn't shown.", "At a charge of +1, it has 2 Sn at 2.20 Å and 2 Zn at 2.32 Å, where P had 2 Zn at 2.37 Å and 2 Sn at 2.52 Å. At a charge of −1, it has 2 Zn at 2.03 to 2.09 Å and 1 Sn at 2.03 Å, where P had 2 Zn at 2.37 Å and 2 Sn at 2.52 Å (of which 1 Sn is now 2.95 Å away), and lies 0.8 Å off the site.", "These energies put the crystal 3 meV per atom above its competing phases of other formulas, which is within the functional's error, so it is taken as level with them, which narrows the chemical potentials' range or fixes them.", "At a charge of 0 the defect can capture an electron from the conduction-band bottom, which frees 0.70 eV. The atoms then move, by 4.1 amu^½ Å in mass-weighted distance, and give 0.46 eV to phonons, so the emission peaks at 0.24 eV. By the forces that set off that motion, the phonons' mean energy is 18 meV, and so the Huang–Rhys factor is 25. That makes the band 0.22 eV wide at half its height in the cold, and 0.37 eV at 300 K. The two states' parabolas cross 0.03 eV up, which is the classical barrier to capture without light. Any error in HSE06's gap passes into these energies. This capture is at the level (0/−1), 0.69 eV above the valence-band top and 0.70 eV below the conduction-band bottom. That isn't among the levels above, since the state at a charge of 0 misses being stable by 0.02 eV where it comes nearest. In that state, with one unpaired electron and 45% of the atoms' spin on one Sn and one O, it has 2 Zn at 2.13 to 2.17 Å and 2 Sn at 2.14 to 2.44 Å, where P had 2 Zn at 2.37 Å and 2 Sn at 2.52 Å, and lies 0.3 Å off the site. Stiff modes rule the phonons' mean energy, so the Huang–Rhys factor is a lower bound. By these energies so much of what the capture frees goes to phonons that it would hardly give light, so its peak and width are only for information. In our tests in GaN, this method's emission peaks were 0.15 to 0.9 eV too low.", "The size correction reaches 1.6 eV, so the energy at a charge of −3 is less sure. Only the nearest neighbours are listed, so longer bonds may be left out.", "The remaining notes are on the crystal's structure and ground state.", "At its size, the gap in r²SCAN is typically 20 to 40% too narrow, by our tests, and can be under half the real one."], "on_the_method": {"known_error": "Twenty donors' levels were 0.15 eV from measured ones on average, but the seven deeper than 0.1 eV were 0.4 off and the worst 1.4; formation energies were 0.5 eV off for Schottky and Frenkel pairs, nearly all in halides, and a like calculation of neutral oxygen vacancies was 0.8 eV off."}}, "run_times": {"this_property": ["Our DFT code, r²SCAN single point (8 atoms, 48 k-points): 13 s on 4 vCPUs (Intel Xeon Platinum 8488C).", "Our DFT code, HSE06 single point with band energies (8 atoms, 75 k-points, bands at 3 k-points): 86 s on 16 vCPUs (Intel Xeon).", "Our DFT code, r²SCAN single point with band energies (8 atoms, 5×5×5 k-mesh, bands at 4 k-points): 14 s on 4 vCPUs (Intel Xeon).", "Our DFT code, r²SCAN DFPT Γ-point phonons, permittivity and Born charges with their ground state (8 atoms, 128 k-points, 9×9×9 k-mesh for the density and further k-points of its own for the field's response): 2.2 min on 16 vCPUs (AMD EPYC).", "pydefect, finite-size charge corrections, 23 runs: 1 to 3 s each on 4 vCPUs, summing to 47 s.", "Its runs, timed or not, include those on the perfect crystal, and any on an element, but not those behind its hull of competing phases."]}}